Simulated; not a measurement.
{"formula": "Y2ScAl2", "space_group": "P4/mbm", "property": "plasma frequency and Fermi velocity", "method": {"name": "r²SCAN", "program": "The DFT code and BoltzTraP2 26.3.1", "known_error": "In our tests on 28 metals, its plasma frequencies missed the measured ones by 13% in the median and were mostly too high, most of all in the magnets Fe and FeSn, at 1.7 and 2.6 times the measured."}, "notes": ["BoltzTraP2 interpolated the bands from 216 irreducible k-points. The sums over the Fermi surface are at 300 K, without spin–orbit coupling. The plasma frequency is Drude's, unscreened. All electrons are taken to have one mean free path λ, which isn't calculated. Correlations that make electrons heavier are left out."], "values": {"plasma_frequency_eV": 2.13, "rms_fermi_velocity_1e5_m_per_s": 2.33, "resistivity_times_mean_free_path_1e-16_ohm_m2": 27.3, "lowest_plasma_frequency_eV": 1.95, "highest_plasma_frequency_eV": 2.46, "resistivity_times_mean_free_path_along_best_axis_1e-16_ohm_m2": 20.0, "resistivity_times_mean_free_path_along_worst_axis_1e-16_ohm_m2": 33.2}, "structure": {"cell": {"a": 7.653, "c": 4.314}, "sites": [["Y", "4g", 0.1757, 0.6757, 0], ["Sc", "2b", 0, 0, 0.5], ["Al", "4h", 0.3779, 0.8779, 0.5]], "relaxed_in": "r²SCAN", "starting_structure": "a calculated one from the Alexandria database"}, "ground_state": {"method": "r²SCAN", "program": "dft", "energy_above_hull_meV_per_atom": 25, "magnetic_order": "none"}, "notes_on_the_results": {"notes": ["The plasma frequency is 1.95 eV in the ab plane and 2.46 along c, with a root mean square of 2.13. On their own k-mesh, these sums have 0.81 states per eV and atom at the Fermi level.", "The resistivity times λ is 33.2 × 10⁻¹⁶ Ω m² in the ab plane and 20.0 along c, with a harmonic mean of 27.3."]}, "run_times": {"this_property": ["r²SCAN single point with band energies (10 atoms, 225 k-points, bands at 42 k-points): 14 s on 4 vCPUs (AMD EPYC).", "r²SCAN single point with band energies, 4 runs (10 atoms, 225 k-points): from 6 s (bands at 96 k-points) to 11 s (bands at 320 k-points) on 16 vCPUs (AMD EPYC), summing to 37 s.", "BoltzTraP2, band interpolation and Boltzmann transport, 3 runs (10 atoms): from 4 s (10 bands, 42 irreducible k-points) to 4 s (11 bands, 216 irreducible k-points) on 4 vCPUs (AMD EPYC), summing to 12 s.", "Together these used 12 vCPU-minutes."]}}